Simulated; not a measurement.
{"step": "CH3C* → CH3* + C*", "face": "D0₂₃-ZrAl₃(110)", "about": "Part of a network of reactions for the thermal atomic layer deposition of ZrAl3 on itself. The slab was cut from the crystal at rev-vdW-DF2's lattice (a = 4.007, c = 17.296 Å), and is 8.6 Å thick, with its lowest 57% of atoms held and Al outermost. In rev-vdW-DF2 it had the lowest surface energy of 26 endings of 5 low-index faces that aren't polar, each in its smallest cell, at chemical potentials midway between those of the film's equilibria with its two neighbouring solids. In rev-vdW-DF2's tests of this slab with Cl, CO and an adatom, a finer k-mesh than the energies' moved an energy of adsorption by up to 0.03 eV (1.9%), a wider cell (where the site was the same) by 0.01 eV (0.7%), and more held layers by 0.05 eV (3.6%), where the percentages are of those energies' mean size. The film is taken to be this form of the crystal, though it may grow in another, or be amorphous.", "method": "Plane-wave PAW DFT in our DFT code. rev-vdW-DF2 made the structures and vibrations, from starts that learned potentials proposed, and r²SCAN+rVV10, optB88-vdW and RPBE are single points on those structures. optB88-vdW is close kin to rev-vdW-DF2, so their agreement shows little, and RPBE has no dispersion, so it binds large fragments too weakly. A star marks what is adsorbed. Each fragment is alone in its cell on a clean face, where a film that grows is crowded and rough. Energies are electronic, with no zero-point energy unless they say so. The slab is Al66Zr18, with its lowest 48 atoms held, in a cell of 1.47 nm² by 25 Å, with a dipole correction. Its k-mesh is 2×2 shifted for structures and 3×3 shifted for energies, which are extrapolated from a Gaussian smearing of 0.2 eV. Each energy had a search for lower electronic states. rev-vdW-DF2's also tested for a magnet, and the other methods have spin only where it found one. Wavenumbers are with the slab held still, so by the reduced mass the stretch of a bond to one of its atoms is too low, by up to about half where that atom is much the lighter. Reactants and products are each at their lowest found, and apart, from runs that aren't among those timed here. Atoms count as bonded within 1.22 times the sum of their covalent radii plus 0.1 Å, and hollows of different stacking aren't told apart.", "search": "The learned potential PET-MAD began 18 scans and 40 guesses with the bonds half made, and refined the lowest, which it also tried at 24 other places. Another learned potential climbed from 32 copies of the lowest tops. DFT tried 1 of the lowest paths, and a lower one may exist. Moves between sites and conformers are taken to be faster than the step. One calculator jumped between all these structures, which is the likely cause of any warning on its trajectory's energy.", "known_errors": ["Against 15 barriers of small molecules on Ru, Rh, Ir and NiAl, derived from measurements (three are those of functionals that match molecular beams, one of them RPBE), the mean absolute error was 0.41 eV (46% of the mean size) in rev-vdW-DF2, 0.50 (55%) in r²SCAN+rVV10, 0.35 (39%) in optB88-vdW and 0.16 (18%) in RPBE. On average rev-vdW-DF2 put the 7 from the gas 0.56 eV (77%) too low, the 5 splittings on the surface 0.29 eV (31%) too low and the 3 recombinations 0.28 eV (22%) too high. In rev-vdW-DF2, 29 differences between them of over 0.2 eV (0.87 on average) were 58% off, and 86% had the right sign. So rev-vdW-DF2 missed our pass mark (0.2 eV and 25%, with differences under 50% off and 85% right in sign). RPBE met it. Trends between faces are barely tested. No measured case had a halogen, a precursor or a large ligand, or was on Mo or a silicide.", "A random 162 steps were searched again on PET-MAD alone, about three times as hard and from another seed. In rev-vdW-DF2 its top was over 0.1 eV lower (about 14% of a typical barrier) in 24, and that much higher in 11. Only 10 of the lower ones were converged saddles that lead to the products, and those were at most 0.5 eV lower.", "As a test of the program alone, VASP made r²SCAN+rVV10 single points on the same structures for 1099 steps of smaller fragments without spin. Its barriers differed from our DFT code's by a mean 0.004 eV (0.6% of their mean size), and by at most 0.03."], "outcome": "The top is a saddle that was converged on DFT's forces, with a negative curvature along its mode. DFT relaxations from its two sides gave the structures before and after it. Those could stop at 0.05 eV/Å, so either may be a shelf and no true minimum.", "top_above_the_reactants_eV": {"rev-vdW-DF2": 1.36, "r²SCAN+rVV10": 1.42, "optB88-vdW": 1.33, "RPBE": 1.43, "range": "0.10 eV, 7% of their mean size (0.09 eV without RPBE)"}, "reaction_energy_eV": {"rev-vdW-DF2": 0.3, "r²SCAN+rVV10": 0.35, "optB88-vdW": 0.22, "RPBE": 0.32, "range": "0.13 eV, 44% of their mean size (0.13 eV without RPBE)", "signs": "agree"}, "rates": {"about": "By transition-state theory, at kT/h over the highest in free energy of the top and the two sides, with no tunnelling, diffusion or count of equivalent paths. Where two fragments meet, a constant is per site, and is to be multiplied by both coverages. The adsorbate's atoms vibrate harmonically on a rigid slab, with imaginary modes and those under 50 cm⁻¹ raised to that, which understates the entropy of what is loosely bound.", "°C": [200, 300, 400], "forward": {"rev-vdW-DF2_zero_point_change_to_the_top_eV": -0.09, "rev-vdW-DF2_prefactor_over_the_top_at_300_°C_per_s": "8.1e+12", "log10_rate_constant_per_s": {"rev-vdW-DF2": [-0.7, 1.7, 3.5], "r²SCAN+rVV10": [-1.4, 1.2, 3.0], "optB88-vdW": [-0.4, 2.0, 3.7], "RPBE": [-1.5, 1.1, 2.9], "range": [1.1, 0.9, 0.8], "range_without_RPBE": [1.0, 0.8, 0.7]}}, "backward": {"rev-vdW-DF2_zero_point_change_to_the_top_eV": -0.01, "rev-vdW-DF2_prefactor_over_the_top_at_300_°C_per_s": "2.4e+12", "log10_rate_constant_per_s": {"rev-vdW-DF2": [1.2, 3.1, 4.5], "r²SCAN+rVV10": [1.1, 3.1, 4.5], "optB88-vdW": [0.6, 2.7, 4.1], "RPBE": [0.7, 2.7, 4.2], "range": [0.6, 0.4, 0.4], "range_without_RPBE": [0.6, 0.4, 0.4]}}}, "in_rev-vdW-DF2": {"apart": {"CH3C*": "C to 2 Al and 1 Zr", "CH3*": "C to 1 Al", "C*": "C to 2 Al and 2 Zr"}, "along_the_path": {"before": {"eV_against_the_top_on_the_structures_mesh": -1.36, "parting_C1–C2_Å": 1.55, "bonded": "C to 2 Al and 2 Zr"}, "top": {"eV_against_the_top_on_the_structures_mesh": 0.0, "parting_C1–C2_Å": 2.22, "bonded": "C to 2 Al and 2 Zr; C to 1 Al"}, "after": {"eV_against_the_top_on_the_structures_mesh": -1.07, "parting_C1–C2_Å": 3.38, "bonded": "C to 2 Al and 2 Zr; C to 1 Al"}}, "at_the_top": {"bonds_to_the_slab_Å": {"C1–Al(s)": [1.88, 1.88], "C1–Zr(s)": [2.39, 2.39], "C2–Al(s)": [2.13]}, "own_bonds_Å": {"C2–H3": 1.1, "C2–H4": 1.1, "C2–H5": 1.09}, "bader_charge_e": -2.35, "bader_charges_e": {"C1": -2.0, "C2": -0.42, "H3": 0.02, "H4": 0.02, "H5": 0.04}, "work_function_eV": {"clean": 4.21, "with_it": 4.11}, "d_band_centre_of_the_bonded_atoms_when_clean_eV": 1.24, "largest_move_of_a_slab_atom_Å": 0.49, "wavenumbers_cm-1": "432i 86 123 209 297 343 640 645 848 1092 1352 1397 2911 3017 3083", "structure_Å": "C1 0.00 0.00 0.12; C2 0.72 0.73 2.09; H3 0.38 1.71 2.45; H4 1.73 0.47 2.45; H5 0.01 -0.04 2.43; Zr(s) 1.38 -1.31 -1.33; Zr(s) -1.33 1.36 -1.33; Al(s) 1.32 1.34 0.14; Al(s) -1.32 -1.34 0.11"}}, "run_times": ["a search for a fragment's poses with the learned potential PET-MAD (89 atoms): 178 s on 16 vCPUs (AMD EPYC).", "a search for a step's saddles with the learned potential PET-MAD (89 atoms): 1,153 s on 16 vCPUs (Intel Xeon).", "rev-vdW-DF2 search for a saddle and its ends in our DFT code, with the learned potential PET-MAD choosing the steps (89 atoms): 427 s on 16 vCPUs (AMD EPYC).", "rev-vdW-DF2 relaxation of a slab in our DFT code (84 atoms): 34 s on 16 vCPUs (Intel Xeon).", "rev-vdW-DF2 single point on a slab in our DFT code, with a search for lower electronic states, 3 runs (84 to 89 atoms): 63 to 272 s each on 16 vCPUs (AMD EPYC, Intel Xeon).", "r²SCAN+rVV10 single point on a slab in our DFT code, with a search for lower electronic states, 2 runs (84 to 89 atoms): 99 to 204 s each on 16 vCPUs (AMD EPYC, Intel Xeon).", "optB88-vdW single point on a slab in our DFT code, with a search for lower electronic states, 2 runs (84 to 89 atoms): 49 to 56 s each on 16 vCPUs (AMD EPYC).", "RPBE single point on a slab in our DFT code, with a search for lower electronic states, 2 runs (84 to 89 atoms): 28 to 31 s each on 16 vCPUs (AMD EPYC).", "searches for saddles and their ends with a learned potential, and not DFT (89 atoms): 55 s on one shared H100.", "rev-vdW-DF2 force constants of an adsorbate by finite differences in our DFT code (89 atoms): 637 s on 16 vCPUs (Intel Xeon)."]}